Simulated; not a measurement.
{"formula": "ThO2", "space_group": "Fm-3m", "property": "relaxed structure and ground state", "method": {"name": "r²SCAN", "program": "VASP 6.6.1", "in_general": "The crystal is relaxed with density functional theory in VASP, a plane-wave PAW code, using r²SCAN, a meta-GGA functional, with spin. DFT starts from a learned potential's guess (PET-MAD or PET-OMat) where that lies near the starting structure, and from the starting structure too where the guess goes far. A few collinear magnetic orders are tried wherever a moment survives, and the relaxation keeps the starting symmetry unless such an order lowers it. All this is at 0 K, for perfectly ordered crystals, without zero-point energy, spin–orbit coupling, a Hubbard U or long-range dispersion forces. VASP gives the energies, forces and stresses, and our own optimiser moves the atoms and the cell, with the stress corrected for the finite cutoff."}, "notes": ["Thorium has no stable isotope, so this crystal is radioactive."], "values": {"volume_Å3_per_atom": 14.66, "density_g_per_cm3": 9.97, "formation_energy_eV_per_atom": -4.2, "cohesive_energy_eV_per_atom": 8.05, "band_gap_eV": 4.91, "least_direct_gap_eV": 5.0, "magnetic_order": "none"}, "structure": {"cell": {"a": 5.603}, "sites": [["Th", "4a", 0, 0, 0], ["O", "8c", 0.25, 0.25, 0.25]], "relaxed_in": "r²SCAN", "starting_structure": "a measured one from the Crystallography Open Database", "before_relaxation": {"space_group": "Fm-3m", "cell": {"a": 5.592}, "sites": [["Th", "4a", 0, 0, 0], ["O", "8c", 0.25, 0.25, 0.25]]}}, "measured": ["Measured at an unlisted temperature: a = 5.592 Å (Hund and Dürrwächter, Zeitschrift für anorganische und allgemeine Chemie 265, 67, 1951; COD 1541590). The relaxed volume is 0.6% larger."], "notes_on_the_results": {"notes": ["Relaxed ThO₂: space group Fm-3m, 3 atoms in the primitive cell, 14.66 Å³ per atom, 9.97 g/cm³", "Neighbours: Th has 8 O at 2.43 Å [ThO₈ cube]. O has 4 Th at 2.43 Å. The shortest Th–Th distance is 3.96 Å.", "Formation energy: −4.200 eV per atom, from fcc Th (space group Fm-3m) and O₂ molecules.", "Cohesive energy: 8.05 eV per atom, from free atoms. The elements' own are Th 5.92, O 2.81. These all leave out spin–orbit coupling, which usually lowers a free atom's energy more than a bound one's, and so would probably lower the crystal's cohesive energy. Th's measured enthalpy of sublimation is 6.2 eV (the OECD NEA's Chemical Thermodynamics). The method's error in an element's own can carry over to a compound's.", "Magnetism: no moments survive from a start with parallel spins.", "Band gap (r²SCAN): 4.91 eV, indirect, from a point near k = (0.52, 0.52, 0) to a point near k = (0.66, 0.66, 0). At their nearest, the two edges' k-points lie 0.22 Å⁻¹ apart. The least direct gap is 5.00 eV, at a point near k = (0.6, 0.6, 0). Here k is in the reciprocal axes of the conventional cell."]}, "run_times": {"this_calculation": ["VASP, r²SCAN single point, 2 runs (3 atoms): 23 s (432 k-points) and 32 s (5×5×5 k-mesh, spin-polarised, light settings) on 4 vCPUs (AMD EPYC).", "The learned potential PET-OMat, finite-difference Hessian to precondition DFT's relaxation (3 atoms): 10 s on 4 vCPUs (AMD EPYC).", "VASP, r²SCAN relaxation (3 atoms, 5×5×5 k-mesh, 1 step): 16 s on 4 vCPUs (Intel Xeon).", "VASP, r²SCAN single point with band energies (3 atoms, 6×6×6 k-mesh, bands at 125 k-points): 52 s on 4 vCPUs (AMD EPYC).", "Together these used 8.9 vCPU-minutes."]}}